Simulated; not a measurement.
{"material": "amorphous SiO₂/largely crystalline HfO₂ with an oxide layer of 75% Dy and 25% Ce", "family": "dipole layers between amorphous silica and largely crystalline hafnia", "design": {"dopant": "Ce", "codopant": "Dy", "share": 75}, "added_cations_1e14_per_cm2": {"Ce": 1.81, "Dy": 5.44}, "method": "Learned potentials made this structure. NEP89 quenched the two films, and PET-MAD relaxed them, and then, with every mass set to 25 u, melted the middle of the stack at 5000 K, held it at 3200 K for 4.5 ps, cooled it to 1400 K in 9 ps and then to 100 K, and relaxed it. r²SCAN in our DFT code at 500 eV (PAW, Γ point, dipole correction) then relaxed it for up to 12 steps, towards 0.12 eV/Å. Atoms tagged 0 stayed where the potentials put them, and those tagged 2 moved as one body. The undoped stacks' and crystalline oxides' values were calculated beforehand in our DFT code, with the same PAW files. A threshold shift is the vacuum step of a blank, which is the same stack with a layer of HfO₂, less this stack's. The learned potential is poor for open 4f shells, so it melted Y in place of Dy, and only the DFT relaxation tells the two apart. There Dy is trivalent, with its 4f electrons held in the core, so their levels are left out of the gap.", "check_against_measurements": "This method missed its check: for six elements, differences between mean shifts were 0.32 V off, where 0.25 was allowed and predicting no change gives 0.44. That supports a large change's direction, and not its size. The other quantities are unchecked. No measured shift was compared for Ce. Measured with Dy alone, in other stacks: about −0.25 V from a 1 nm cap, of which an unknown share reached the interface (Van Elshocht et al., Journal of Vacuum Science and Technology B 27, 209, 2009).", "limits": "There is no silicon channel, gate metal or fixed charge, and the layer was put at the interface by hand. The potentials have no explicit long-range electrostatics. PET-MAD's energies favour large dipoles more than r²SCAN's do, so it probably exaggerates differences between layers. The slab's free faces can set its gap. The melt's height is fixed by an assumed volume for each oxide, which the added thickness mostly repeats.", "note": "This is one small glass. Its step scatters from glass to glass by 0.6 to 1.2 V, depending on the layer, so only the mean of many is a prediction. A state's shares are as our DFT code divides it among the atoms, and another division would give other shares.", "caution": "Some of these results are doubtful; see the notes after them.", "zero_of_the_shifts": "The blank only adds HfO₂ to HfO₂, which should shift nothing, yet its vacuum step lies 0.26 ± 0.05 V from that of the stack with no layer, for an unknown cause. So the zero of these shifts is unsure by about that much, and those from the blank were mostly more negative than the measured ones.", "threshold_shift_of_all_cells_V": {"mean": -0.515, "standard_error": 0.065, "cells": 123, "mean_from_the_stack_with_no_layer": -0.246}, "r2SCAN": {"vacuum_step_hafnia_less_silica_eV": -0.123, "slab_gap_eV": 0.821, "highest_filled_state_shares": {"O": 0.95, "Si": 0.0, "Hf": 0.03, "Ce": 0.0, "Dy": 0.01}, "lowest_empty_state_shares": {"O": 0.04, "Si": 0.0, "Hf": 0.0, "Ce": 0.96, "Dy": 0.0}, "threshold_shift_V": -0.893, "largest_force_left_eV_per_angstrom": 0.081, "dopants": {"Ce": {"effective_coordination_number": 3.82, "oxygen_bond_angstrom": 2.18, "share_of_its_oxygens_on_Si": 0.75, "share_of_its_oxygens_on_Hf": 0.25}, "Dy": {"effective_coordination_number": 5.16, "oxygen_bond_angstrom": 2.282, "share_of_its_oxygens_on_Si": 0.39, "share_of_its_oxygens_on_Hf": 0.68}}, "Si_O_Si_bridges": 41, "oxygens_on_one_Si": 15, "O_O_bonds": 0}, "structure_from_the_learned_potentials": {"cell_angstrom": [10.5, 10.5, 30.0], "elements": "O Si O O O Si Si Si Si O O Si O O O O Si O O O O O O Si O Si O O O O O Si O O O O Si O O Si O O Si O Si Si O O O Si Si Si Si O Si Si O Si O O O Si Si O O O O O O O O O O Hf O O O Hf Hf Hf O O O Hf O O O O Hf Hf Hf Hf O Hf Hf O O O O O Hf Hf O O O Hf Hf Hf O O O O O O O Hf O O O O O O O Hf O O Hf Hf Hf O O Hf O O O O Hf O O O O O O Hf Ce O O O Dy Ce O Dy Dy O Dy Dy Dy O O O O O O O O", "tags": "100111011111110000011000110101110111101010111000010100011101000001110001222211122121211111112122112221212221222211121112211212122111221122112212111111111111111111111", "positions_angstrom": [[3.425, 8.662, 11.706], [4.524, 10.298, 6.162], [1.972, 4.996, 6.708], [3.041, 0.012, 9.864], [2.257, 2.54, 10.266], [9.857, 4.56, 14.454], [3.104, 3.962, 7.278], [5.969, 2.033, 16.546], [5.186, 9.146, 11.81], [1.113, 8.796, 10.362], [6.459, 5.254, 13.145], [9.599, 7.704, 12.467], [1.825, 0.345, 11.963], [7.743, 3.574, 11.077], [4.598, 0.019, 7.8], [3.506, 0.895, 5.499], [0.924, 6.164, 7.173], [7.426, 4.479, 6.555], [9.435, 8.549, 8.872], [8.114, 7.188, 12.892], [4.725, 10.304, 12.967], [1.912, 10.171, 7.103], [0.801, 6.593, 8.742], [9.848, 1.529, 6.506], [9.954, 6.941, 10.988], [6.764, 6.514, 12.185], [3.828, 8.836, 5.938], [8.511, 1.161, 12.634], [4.62, 3.964, 6.611], [0.201, 2.352, 11.94], [1.556, 4.918, 10.761], [0.114, 7.748, 9.688], [3.237, 8.404, 8.456], [0.718, 4.954, 15.228], [4.061, 4.139, 11.29], [3.232, 5.176, 13.593], [2.35, 9.613, 11.021], [7.57, 10.186, 7.755], [9.584, 2.923, 14.244], [2.565, 8.672, 6.982], [9.416, 9.273, 12.087], [9.697, 3.078, 6.913], [9.938, 1.663, 13.28], [5.599, 7.603, 12.287], [3.752, 3.865, 12.892], [2.15, 1.126, 6.382], [9.974, 0.565, 7.819], [9.91, 5.659, 6.789], [6.497, 2.114, 7.142], [2.822, 4.116, 10.231], [7.138, 0.727, 6.572], [8.255, 10.328, 11.643], [8.919, 4.444, 7.261], [8.658, 4.427, 8.879], [4.135, 9.626, 9.085], [7.233, 4.527, 9.886], [5.289, 9.238, 10.113], [1.785, 1.933, 11.676], [6.092, 4.233, 8.757], [0.217, 7.668, 13.644], [2.488, 2.455, 7.278], [8.942, 10.105, 8.637], [6.124, 3.7, 7.214], [1.508, 7.546, 6.499], [8.492, 1.073, 5.727], [7.051, 5.996, 10.616], [8.642, 0.243, 10.106], [6.814, 9.774, 11.89], [3.309, 4.565, 8.743], [6.03, 0.002, 5.626], [0.724, 1.404, 5.649], [2.601, 2.614, 12.907], [3.505, 2.733, 22.683], [5.256, 3.849, 22.965], [0.009, 5.259, 22.483], [5.249, 5.22, 24.434], [2.684, 3.127, 18.352], [8.65, 7.906, 19.233], [7.068, 5.202, 20.342], [7.008, 1.266, 24.074], [7.006, 0.01, 22.492], [7.351, 9.122, 18.111], [1.754, 10.47, 24.446], [3.585, 3.624, 20.081], [7.003, 7.983, 22.675], [4.94, 9.448, 20.281], [5.979, 7.002, 16.863], [8.931, 9.198, 15.656], [1.864, 4.198, 16.813], [3.265, 0.103, 20.275], [1.77, 8.399, 18.145], [1.454, 1.433, 17.779], [3.494, 5.26, 22.483], [0.411, 5.454, 20.172], [8.759, 3.848, 22.968], [8.752, 5.223, 24.435], [0.641, 10.411, 16.756], [6.639, 7.156, 19.761], [8.761, 10.47, 24.444], [5.256, 10.471, 24.448], [5.253, 9.101, 22.975], [5.516, 8.36, 18.681], [3.502, 0.009, 22.491], [4.901, 0.898, 16.06], [0.008, 2.733, 22.685], [3.499, 6.511, 24.068], [1.756, 3.85, 22.971], [10.351, 10.449, 20.414], [0.007, 0.011, 22.487], [0.002, 7.985, 22.678], [5.259, 2.413, 24.494], [1.748, 7.664, 24.498], [8.87, 9.03, 20.924], [6.914, 4.646, 18.411], [0.427, 4.706, 18.283], [3.507, 1.264, 24.074], [9.762, 5.096, 12.959], [8.352, 3.651, 20.712], [8.991, 6.129, 20.248], [1.758, 2.413, 24.501], [5.254, 7.661, 24.496], [1.223, 7.035, 19.523], [5.551, 3.859, 20.878], [7.001, 6.514, 24.064], [1.178, 7.76, 16.348], [6.998, 5.259, 22.479], [5.049, 5.297, 17.373], [8.754, 9.101, 22.971], [0.008, 1.262, 24.075], [10.212, 9.226, 18.742], [2.726, 10.282, 18.332], [0.378, 9.345, 15.137], [7.01, 2.734, 22.68], [8.749, 7.663, 24.495], [3.684, 7.837, 18.126], [1.778, 4.091, 20.86], [1.752, 9.101, 22.971], [3.501, 7.984, 22.684], [1.314, 1.276, 19.852], [2.087, 2.374, 16.028], [1.752, 5.221, 24.445], [8.757, 2.414, 24.501], [1.715, 9.386, 20.862], [0.002, 6.515, 24.068], [7.046, 3.248, 13.55], [10.063, 2.252, 17.48], [8.895, 6.652, 17.625], [5.283, 3.504, 16.569], [2.284, 6.789, 14.629], [3.502, 0.634, 14.435], [8.575, 4.984, 15.381], [6.909, 1.857, 20.275], [8.752, 0.37, 17.425], [4.938, 2.952, 13.554], [8.893, 4.235, 17.565], [10.026, 4.499, 10.985], [7.932, 7.278, 15.911], [4.236, 5.221, 19.121], [6.795, 1.65, 17.919], [3.232, 5.534, 16.364], [4.403, 1.746, 20.107], [8.782, 0.943, 19.665], [2.485, 9.279, 14.635], [0.258, 0.568, 14.046], [7.174, 2.145, 15.409]]}, "structure_after_r2SCAN": {"cell_angstrom": [10.5, 10.5, 30.0], "elements": "O Si O O O Si Si Si Si O O Si O O O O Si O O O O O O Si O Si O O O O O Si O O O O Si O O Si O O Si O Si Si O O O Si Si Si Si O Si Si O Si O O O Si Si O O O O O O O O O O Hf O O O Hf Hf Hf O O O Hf O O O O Hf Hf Hf Hf O Hf Hf O O O O O Hf Hf O O O Hf Hf Hf O O O O O O O Hf O O O O O O O Hf O O Hf Hf Hf O O Hf O O O O Hf O O O O O O Hf Ce O O O Dy Ce O Dy Dy O Dy Dy Dy O O O O O O O O", "tags": "100111011111110000011000110101110111101010111000010100011101000001110001222211122121211111112122112221212221222211121112211212122111221122112212111111111111111111111", "positions_angstrom": [[3.4, 8.583, 11.611], [4.524, 10.298, 6.162], [1.972, 4.996, 6.708], [3.022, 0.001, 9.841], [2.175, 2.557, 10.196], [9.762, 4.459, 14.284], [3.104, 3.962, 7.278], [5.879, 1.843, 16.343], [5.144, 9.091, 11.783], [1.073, 8.772, 10.36], [6.37, 5.167, 13.085], [9.526, 7.585, 12.398], [1.821, 0.315, 11.911], [7.694, 3.494, 11.045], [4.598, 0.019, 7.8], [3.506, 0.895, 5.499], [0.924, 6.164, 7.173], [7.426, 4.479, 6.555], [9.435, 8.549, 8.872], [8.046, 7.092, 12.884], [4.634, 10.242, 12.893], [1.912, 10.171, 7.103], [0.801, 6.593, 8.742], [9.848, 1.529, 6.506], [9.89, 6.859, 10.918], [6.696, 6.44, 12.156], [3.828, 8.836, 5.938], [8.475, 1.075, 12.584], [4.62, 3.964, 6.611], [0.168, 2.279, 11.864], [1.588, 4.952, 10.781], [0.086, 7.722, 9.685], [3.237, 8.404, 8.456], [0.622, 4.86, 15.027], [4.084, 4.052, 11.224], [3.274, 5.097, 13.522], [2.332, 9.571, 10.984], [7.57, 10.186, 7.755], [9.551, 2.816, 14.142], [2.565, 8.672, 6.982], [9.354, 9.157, 12.03], [9.697, 3.078, 6.913], [9.914, 1.557, 13.194], [5.546, 7.54, 12.252], [3.769, 3.785, 12.821], [2.15, 1.126, 6.382], [9.974, 0.565, 7.819], [9.91, 5.659, 6.789], [6.497, 2.114, 7.142], [2.814, 4.113, 10.218], [7.138, 0.727, 6.572], [8.21, 10.242, 11.62], [8.919, 4.444, 7.261], [8.658, 4.427, 8.879], [4.135, 9.626, 9.085], [7.223, 4.492, 9.887], [5.292, 9.228, 10.092], [1.76, 1.896, 11.605], [6.092, 4.233, 8.757], [0.167, 7.492, 13.527], [2.488, 2.455, 7.278], [8.942, 10.105, 8.637], [6.124, 3.7, 7.214], [1.508, 7.546, 6.499], [8.492, 1.073, 5.727], [7.032, 5.956, 10.6], [8.616, 0.216, 10.103], [6.778, 9.698, 11.897], [3.309, 4.565, 8.743], [6.03, 0.002, 5.626], [0.724, 1.404, 5.649], [2.583, 2.579, 12.819], [3.348, 2.44, 22.382], [5.098, 3.557, 22.664], [-0.149, 4.967, 22.182], [5.092, 4.928, 24.133], [2.571, 2.933, 18.095], [8.519, 7.644, 18.919], [6.898, 4.944, 20.051], [6.851, 0.974, 23.773], [6.849, -0.283, 22.191], [7.228, 8.869, 17.794], [1.597, 10.177, 24.145], [3.463, 3.398, 19.838], [6.846, 7.691, 22.374], [4.831, 9.226, 20.039], [5.801, 6.805, 16.609], [8.802, 9.044, 15.4], [1.745, 3.997, 16.578], [3.148, -0.141, 20.012], [1.652, 8.169, 18.056], [1.301, 1.268, 17.594], [3.336, 4.968, 22.182], [0.263, 5.171, 19.939], [8.602, 3.555, 22.666], [8.595, 4.93, 24.134], [0.404, 10.324, 16.555], [6.512, 6.917, 19.491], [8.604, 10.178, 24.143], [5.099, 10.178, 24.146], [5.096, 8.808, 22.674], [5.402, 8.137, 18.434], [3.345, -0.284, 22.19], [4.821, 0.701, 15.878], [-0.149, 2.44, 22.384], [3.342, 6.219, 23.767], [1.599, 3.558, 22.67], [10.195, 10.176, 20.136], [-0.15, -0.282, 22.186], [-0.156, 7.692, 22.377], [5.102, 2.12, 24.193], [1.591, 7.371, 24.197], [8.736, 8.725, 20.626], [6.776, 4.443, 18.111], [0.338, 4.524, 18.018], [3.35, 0.971, 23.773], [9.638, 4.973, 12.787], [8.182, 3.379, 20.415], [8.831, 5.802, 19.844], [1.601, 2.12, 24.2], [5.096, 7.368, 24.195], [1.079, 6.765, 19.371], [5.423, 3.559, 20.595], [6.843, 6.221, 23.762], [1.073, 7.636, 16.218], [6.841, 4.966, 22.178], [4.942, 5.082, 17.14], [8.596, 8.808, 22.67], [-0.15, 0.969, 23.774], [10.07, 8.974, 18.459], [2.576, 10.085, 18.056], [0.256, 9.179, 15.006], [6.852, 2.441, 22.38], [8.592, 7.37, 24.194], [3.552, 7.617, 17.96], [1.627, 3.798, 20.572], [1.594, 8.808, 22.67], [3.344, 7.691, 22.383], [1.156, 1.035, 19.625], [1.997, 2.157, 15.775], [1.595, 4.928, 24.144], [8.6, 2.121, 24.2], [1.577, 9.098, 20.504], [-0.156, 6.222, 23.767], [7.023, 3.159, 13.483], [9.926, 2.118, 17.279], [8.78, 6.462, 17.268], [5.197, 3.315, 16.252], [2.21, 6.682, 14.534], [3.313, 0.511, 14.362], [8.418, 4.806, 15.142], [6.763, 1.59, 20.048], [8.621, 0.19, 17.19], [4.951, 2.845, 13.436], [8.785, 4.106, 17.342], [10.072, 4.401, 10.86], [7.726, 7.164, 15.634], [4.175, 4.996, 18.906], [6.662, 1.467, 17.724], [3.088, 5.357, 16.212], [4.24, 1.507, 19.808], [8.628, 0.661, 19.403], [2.374, 9.116, 14.474], [0.242, 0.44, 13.906], [7.131, 1.915, 15.237]]}, "notes_on_the_results": {"known_limit": "Where our DFT code holds a lanthanide's 4f shell in the core, it uses pslibrary's PAW files with an added f projector. That projector was set by agreement with VASP, so a repeat in VASP isn't wholly independent. "}, "run_times": ["melt and quench of 2 cells with the learned potential PET-MAD, 64 runs (165 atoms): 2,135 to 6,013 s each on 4 vCPUs (AMD EPYC, Intel Xeon).", "r²SCAN relaxation in our DFT code, 128 runs (165 atoms): 300 to 4,334 s each on 16 vCPUs (AMD EPYC, Intel Xeon).", "HSE06 single point in our DFT code, 4 runs (165 atoms): 596 to 1,143 s each on 16 vCPUs (AMD EPYC, Intel Xeon)."]}